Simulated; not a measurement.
{"material": "amorphous Hf₆₄Si₂₂Zr₁₄ oxide", "family": "optical oxide films and glasses", "design": {"base": "Hf", "second": "Zr", "second_percent": 14, "third": "Si", "third_percent": 22, "fourth": null, "fourth_percent": 0}, "nominal_atomic_percent": {"Hf": 21.33, "O": 66.67, "Si": 7.33, "Zr": 4.67}, "method": "One cell of this glass, which learned potentials quenched from the melt and DFT then relaxed. One cell's values scatter about the glass's. Springs kept the hot anions from pairing. So fast a quench leaves more disorder than a real glass has, and the composition may really crystallise or unmix. VASP then calculated the cells in r²SCAN+rVV10 at one k-point, without spin. A cell counts as relaxed if no force is over 0.15 eV/Å. A learned potential proposes how the ions follow a strain or a field, and directions in which it slides are pinned. That can leave one cell's modulus a fifth too high. The moduli are Voigt's averages, an upper bound. Neighbours are counted within 1.32 times the cation's usual distance to its three nearest anions, and their means are over the cations. The mean bond length averages each kind of bond's median. The formation energy is from the elements' crystals and molecules, whose runs had their own cutoff and k-meshes, with no correction. The electrons' responses are plain r²SCAN's. The spectrum is of independent electrons on a finer mesh, with the empty bands raised by HSE06's shift. Tauc's line is fitted where α is 30,000 to 200,000 per cm, and no gap is given where it ends well below the cells' lowest transitions. The index is at 633 nm, from ε∞ in a finite field, with that spectrum's dispersion.", "check_against_measurements": {"summary": "Against measurements on dense films and bulk glasses of oxides and oxynitrides, this method's mean error, and its root-mean-square error in a change, were: density 1% low and 5% (45 cases); Young's modulus 18% low and 21% (29 cases); index 1% high and 3% (34 cases); dielectric constant κ 3% low and 37% (76 cases); Tauc gap 13% low and 23% (31 cases, and 1 with no value). Over amorphous materials of all sorts, they were 1% high and 2% for 50 bond lengths, and 1% high and 13% for 53 coordination numbers. No formation energy or thermal conductivity was compared.", "properties": {"density": {"bar": "met", "least_change_taken_as_resolved": "12%"}, "Young's modulus": {"bar": "missed, with an error in a change of 21% (23% among films), against a bar of 11% and 64% for predicting no change", "least_change_taken_as_resolved": "26%"}, "refractive index": {"bar": "missed, with an error in a change of 4.1% among films, against a bar of 3.5% and 19% for predicting no change", "least_change_taken_as_resolved": "7%"}, "dielectric constant κ": {"bar": "missed, with an error in a change of 37% (45% among films), against a bar of 15% and 90% for predicting no change", "least_change_taken_as_resolved": "57%"}, "Tauc gap": {"bar": "missed, with an error in a change of 23%, against a bar of 9% and 39% for predicting no change", "least_change_taken_as_resolved": "26%"}, "mean bond length": {"bar": "missed, with an error in a change of 2.7% among films, against a bar of 2% and 22% for predicting no change", "least_change_taken_as_resolved": "4%"}, "mean coordination number": {"bar": "missed, with an error in a change of 13% (15% among films), against a bar of 10% and 69% for predicting no change", "least_change_taken_as_resolved": "17%"}}}, "atoms_in_the_cell": {"Hf": 22, "O": 68, "Si": 8, "Zr": 4}, "density_g_per_cm3": 7.428, "youngs_modulus_gpa": 128.041, "mean_coordination": 5.765, "mean_bond_length_angstrom": 2.029, "formation_energy_ev_per_atom": -3.517, "static_dielectric_constant": 16.579, "refractive_index": 1.992, "tauc_gap_ev": 5.332, "bulk_modulus_gpa": 119.225, "shear_modulus_gpa": 48.463, "electronic_dielectric_constant": 3.864, "hse06_gap_between_levels_at_gamma_ev": 5.157, "failures": [], "structure_from_the_learned_potential": {"cubic_cell_side_angstrom": 10.802, "positions_angstrom": {"Hf": [[9.461, 9.888, 3.799], [0.639, 9.152, 8.191], [7.75, 8.893, 8.868], [6.923, 9.487, 5.53], [5.561, 7.728, 0.192], [9.204, 7.055, 6.476], [0.279, 0.702, 0.573], [5.795, 0.957, 9.134], [8.456, 2.663, 10.284], [7.932, 1.546, 6.537], [4.59, 0.64, 4.612], [0.113, 4.265, 1.458], [1.919, 10.516, 3.194], [5.381, 2.605, 1.636], [3.843, 5.276, 1.366], [3.217, 10.048, 10.598], [2.802, 6.428, 9.28], [5.48, 4.456, 8.987], [7.397, 5.222, 2.575], [2.739, 2.971, 10.205], [10.534, 3.699, 5.109], [3.188, 3.016, 7.008]], "O": [[7.075, 10.554, 7.803], [5.925, 5.5, 7.342], [3.238, 5.514, 3.308], [5.355, 7.202, 5.233], [9.44, 10.397, 0.169], [3.623, 9.785, 3.955], [6.878, 9.497, 10.627], [5.628, 4.601, 1.869], [4.278, 4.163, 5.692], [4.365, 7.589, 7.685], [9.324, 4.858, 2.482], [1.635, 2.431, 8.401], [7.024, 7.914, 6.986], [3.352, 3.271, 1.882], [9.545, 2.223, 1.361], [3.866, 1.16, 10.236], [6.172, 9.338, 3.667], [9.7, 5.352, 5.574], [4.909, 9.69, 6.192], [2.25, 8.288, 2.501], [3.718, 1.343, 6.248], [10.726, 8.524, 1.603], [4.59, 10.027, 8.808], [6.46, 0.711, 5.377], [7.269, 6.574, 1.072], [5.09, 2.829, 3.918], [8.587, 8.285, 4.875], [3.481, 8.036, 10.289], [5.262, 0.826, 2.537], [0.244, 0.243, 7.535], [6.86, 3.128, 6.051], [10.003, 2.513, 6.882], [0.647, 9.509, 4.566], [1.687, 3.545, 5.741], [0.325, 7.712, 6.427], [8.368, 9.001, 2.143], [8.111, 0.563, 2.856], [6.777, 7.217, 9.402], [2.601, 7.569, 5.159], [9.673, 4.377, 10.574], [0.897, 6.087, 1.492], [9.144, 7.94, 10.389], [7.374, 3.054, 2.3], [7.617, 2.017, 8.549], [4.751, 7.063, 1.949], [1.135, 2.594, 0.515], [4.781, 9.536, 1.037], [2.462, 9.39, 7.404], [10.769, 0.246, 2.618], [9.432, 8.783, 7.849], [6.664, 1.532, 0.166], [8.744, 10.717, 5.459], [4.646, 3.509, 10.672], [10.158, 1.776, 9.514], [2.324, 4.966, 10.693], [2.689, 1.423, 3.837], [1.222, 10.175, 9.934], [4.999, 2.569, 8.242], [6.608, 5.056, 4.379], [3.362, 4.546, 8.438], [2.165, 0.138, 1.286], [8.889, 6.103, 8.187], [1.146, 7.314, 8.972], [7.22, 4.276, 9.984], [0.332, 7.108, 3.83], [0.84, 3.722, 3.329], [9.194, 2.484, 4.203], [4.74, 5.954, 10.254]], "Si": [[4.035, 9.242, 7.46], [5.638, 6.961, 6.793], [8.621, 2.092, 2.742], [1.071, 7.953, 5.025], [9.35, 8.931, 0.841], [5.793, 3.843, 5.064], [0.129, 1.732, 8.05], [0.888, 7.433, 2.325]], "Zr": [[8.457, 5.997, 10.07], [4.053, 7.762, 3.77], [2.881, 3.595, 3.908], [6.556, 10.25, 1.854]]}}, "structure_relaxed_by_dft": {"cubic_cell_side_angstrom": 10.78, "positions_angstrom": {"Hf": [[9.436, 9.857, 3.768], [0.628, 9.126, 8.166], [7.725, 8.856, 8.826], [6.905, 9.455, 5.505], [5.556, 7.702, 0.183], [9.175, 7.035, 6.446], [0.282, 0.704, 0.578], [5.793, 0.924, 9.142], [8.444, 2.641, 10.282], [7.925, 1.524, 6.53], [4.596, 0.642, 4.604], [0.142, 4.255, 1.426], [1.898, 10.535, 3.217], [5.388, 2.61, 1.651], [3.851, 5.266, 1.368], [3.201, 10.012, 10.6], [2.782, 6.399, 9.272], [5.482, 4.444, 8.98], [7.397, 5.234, 2.581], [2.768, 2.947, 10.194], [10.536, 3.685, 5.101], [3.19, 3.0, 7.007]], "O": [[7.048, 10.524, 7.765], [5.898, 5.475, 7.316], [3.213, 5.52, 3.288], [5.348, 7.193, 5.206], [9.391, 10.408, 0.176], [3.596, 9.784, 3.953], [6.825, 9.514, 10.547], [5.632, 4.605, 1.892], [4.269, 4.153, 5.688], [4.35, 7.574, 7.668], [9.315, 4.852, 2.435], [1.644, 2.407, 8.394], [7.006, 7.883, 6.966], [3.361, 3.262, 1.88], [9.547, 2.227, 1.369], [3.888, 1.147, 10.272], [6.132, 9.355, 3.654], [9.701, 5.34, 5.555], [4.902, 9.664, 6.167], [2.245, 8.285, 2.462], [3.723, 1.328, 6.246], [10.665, 8.561, 1.645], [4.539, 10.015, 8.783], [6.461, 0.715, 5.363], [7.263, 6.556, 1.045], [5.106, 2.827, 3.92], [8.551, 8.249, 4.839], [3.472, 8.008, 10.27], [5.227, 0.828, 2.531], [0.232, 0.239, 7.516], [6.85, 3.115, 6.075], [9.995, 2.518, 6.88], [0.637, 9.479, 4.555], [1.694, 3.534, 5.733], [0.321, 7.678, 6.413], [8.296, 8.987, 2.111], [8.092, 0.565, 2.851], [6.762, 7.181, 9.377], [2.609, 7.557, 5.136], [9.679, 4.345, 10.527], [0.836, 6.12, 1.433], [9.121, 7.944, 10.352], [7.379, 3.065, 2.299], [7.593, 1.982, 8.561], [4.773, 7.049, 1.947], [1.148, 2.578, 0.505], [4.765, 9.504, 1.046], [2.434, 9.364, 7.348], [10.736, 0.277, 2.63], [9.405, 8.773, 7.801], [6.66, 1.503, 0.211], [8.728, 10.677, 5.436], [4.66, 3.52, 10.67], [10.143, 1.761, 9.504], [2.316, 4.94, 10.702], [2.684, 1.449, 3.849], [1.216, 10.14, 9.918], [4.968, 2.548, 8.266], [6.628, 5.045, 4.397], [3.362, 4.527, 8.445], [2.156, 0.137, 1.299], [8.872, 6.1, 8.17], [1.13, 7.299, 8.967], [7.22, 4.255, 9.971], [0.339, 7.081, 3.813], [0.844, 3.733, 3.313], [9.188, 2.473, 4.211], [4.727, 5.938, 10.233]], "Si": [[4.007, 9.226, 7.426], [5.616, 6.938, 6.767], [8.617, 2.09, 2.747], [1.074, 7.925, 5.015], [9.304, 8.933, 0.828], [5.798, 3.837, 5.077], [0.136, 1.728, 8.042], [0.874, 7.439, 2.306]], "Zr": [[8.467, 5.97, 10.056], [4.053, 7.785, 3.738], [2.877, 3.604, 3.905], [6.534, 10.267, 1.812]]}}, "run_times": ["melt and quench on the learned potential PET-MAD-S 1.6 (with VASP's single points, to correct its pressure), 6 runs (99 to 102 atoms): 3,001 to 7,332 s each on 4 vCPUs (AMD EPYC, Intel Xeon).", "r²SCAN+rVV10 relaxation in VASP, 6 runs (99 to 102 atoms): 264 to 947 s each on 16 vCPUs (AMD EPYC, Intel Xeon).", "r²SCAN response to a field in VASP, 4 runs (99 to 102 atoms): 1,048 to 2,249 s each on 16 vCPUs (AMD EPYC, Intel Xeon).", "r²SCAN+rVV10 force constants in VASP, 4 runs (99 to 102 atoms): 539 to 825 s each on 16 vCPUs (AMD EPYC, Intel Xeon).", "r²SCAN+rVV10 elastic constants in VASP, 5 runs (99 to 102 atoms): 759 to 1,982 s each on 16 vCPUs (AMD EPYC, Intel Xeon).", "HSE06 levels in VASP, 4 runs (99 to 102 atoms): 199 to 302 s each on 16 vCPUs (AMD EPYC, Intel Xeon).", "r²SCAN optical spectrum in VASP, 4 runs (99 to 102 atoms): 455 to 639 s each on 16 vCPUs (AMD EPYC, Intel Xeon).", "r²SCAN+rVV10 elastic constants in VASP, with no result: 969 s on 16 vCPUs (AMD EPYC)."]}